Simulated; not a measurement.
{"formula": "Pa2Ru3Si", "space_group": "R-3m", "property": "band gap", "method": {"name": "HSE06, without phonons or spin–orbit coupling", "program": "dft", "known_error": "In our tests HSE06 closed several narrow gaps, of up to 0.3 eV, and an optical one of 0.75 eV. A zero can also be false where the real crystal has a lower symmetry."}, "notes": ["The remaining notes are on the crystal's structure and ground state.", "Few compounds of Pa have been made, so a missing competing phase is likelier than usual.", "DFT can miss strong correlation in the 5f bands of protactinium, so the real states at the Fermi level may be quite different."], "values": {"band_gap_eV": 0.0, "band_gap_with_spin_orbit_eV": null}, "structure": {"cell": {"a": 5.604, "c": 11.283}, "sites": [["Pa", "6c", 0, 0, 0.3721], ["Ru", "9d", 0.5, 0, 0.5], ["Si", "3a", 0, 0, 0]], "relaxed_in": "r²SCAN", "starting_structure": "a calculated one from the Alexandria database"}, "ground_state": {"method": "r²SCAN", "program": "dft", "energy_above_hull_meV_per_atom": 0, "band_gap_eV": 0.0, "band_gap_with_spin_orbit_eV": 0.0, "magnetic_order": "none"}, "notes_on_the_results": {"notes": ["HSE06 with spin–orbit coupling wasn't run, since so plain a metal would have no gap with it either."]}, "run_times": {"this_property": ["HSE06 single point with band energies (6 atoms, 175 k-points, bands at 10 k-points): 62 s on 16 vCPUs (AMD EPYC)."]}}